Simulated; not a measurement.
{"formula": "Ti2I2BrCl", "space_group": "Pmn2_1", "property": "refractive index and optical absorption", "method": {"name": "r²SCAN+U+rVV10 by independent particles, moved to HSE06's gap, without excitons, local fields, phonons or spin–orbit coupling", "program": "dft", "known_error": "We have no test on magnets, and in our tests on 54 other crystals with direct gaps over 1.2 eV, it missed the refractive index measured below the gap by 3% on average."}, "notes": ["In a magnet one shift for all transitions is crude, and those within an ion's own shell, which colour many such crystals, are missing. Its magnetic order, with its orbitals, has less symmetry than the given structure, and so adds to any difference between polarisations. Domains, or warmth, would average that part out. Local fields would lower the index and the absorption most for light polarised perpendicular to its layers. In our tests on four layered semiconductors, that index less the one within the layers was 0.2 to 0.6 too high, so a large birefringence may be half the real one, and a small one many times too small or of the wrong sign. If p, d or f levels of I form a band edge, spin–orbit coupling mixes them, which can brighten a weak or forbidden transition, though not one that parity forbids, and can shrink the spread between polarisations.", "The onsets share the error of HSE06's gap. In our tests on 44 magnetic insulators of 3d metals, HSE06 missed the measured gap, mostly an edge of absorption, by 0.7 eV on average, and was usually too wide.", "The remaining notes are on the crystal's structure and ground state.", "In our tests on five chlorides and bromides, the gap in r²SCAN with a U was up to 1.5 eV too narrow.", "r²SCAN+U+rVV10 can choose the wrong magnetic order, or give one to a crystal that really has none."], "caution": "Some of these results are doubtful; see the notes after them.", "values": {"refractive_index_at_long_wavelengths": 2.04, "electronic_permittivity": 4.17, "refractive_index_at_589_nm": 2.13, "refractive_index_at_589_nm_by_polarisation": {"along a": 2.16, "along b": 2.18, "along c": 2.04}, "birefringence_at_long_wavelengths": 0.092, "birefringence_at_589_nm": 0.154, "abbe_number": null, "onset_of_direct_absorption_at_1_per_μm_eV": 2.64, "onset_above_band_gap_eV": 0.07, "onset_of_direct_absorption_at_10_per_μm_eV": 4.63, "direct_absorption_at_589_nm_per_μm": 0, "efficiency_of_an_ideal_solar_cell_0.5_μm_thick_by_direct_absorption_percent": 8.5}, "structure": {"cell": {"a": 4.029, "b": 6.856, "c": 13.144}, "sites": [["Ti", "2a", 0, -0.0336, -0.0017], ["Ti", "2a", 0, 0.5169, 0.5], ["I", "2a", 0, 0.3094, 0.8658], ["I", "2a", 0, 0.8605, 0.6306], ["Br", "2a", 0, 0.1903, 0.3857], ["Cl", "2a", 0, 0.6404, 0.0954]], "relaxed_in": "r²SCAN+U+rVV10 (U = 1.4 eV on Ti)", "starting_structure": "a calculated one from the Open Quantum Materials Database"}, "ground_state": {"method": "r²SCAN+U+rVV10", "program": "dft", "energy_above_hull_meV_per_atom": 16, "magnetic_order": "antiferromagnetic"}, "notes_on_the_results": {"notes": ["Every transition is moved up by 0.51 eV, which makes the least direct gap 2.64 eV, as in HSE06. The band gap in HSE06 is 2.58 eV, and without phonons nothing is absorbed between the two.", "The transition across r²SCAN+U+rVV10's least direct gap is weak: its Kane energy 2|p|²/m is 0.03 eV, as a mean over polarisations (0.03 along a, 0.05 along b and 0.00 along c). Several states lie at each end, and the Kane energy is summed over those at one end. No transition at that point up to 3.0 eV higher has a mean Kane energy of 1 eV.", "Some polarisation reaches 1 per μm at 2.64 eV, and at 3.58 eV all of them do, a spread of 0.93 eV. By axis, it is first reached at 2.64 eV along a, 2.64 eV along b and 3.58 eV along c. In between, the strongest absorption falls back to 0.12 per μm, at 3.34 eV.", "Up to 10 eV, the mean ε₂, smoothed by 0.1 eV, has 5 peaks, of which the lowest in energy and the most prominent are 0.81 at 2.9 eV, 0.89 at 3.8 eV, 6.1 at 6.5 eV and 6.1 at 8.7 eV.", "The mean index rises by 0.1182 from 656 to 486 nm, for an Abbe number of 9.6, which doesn't count, since the crystal absorbs at or near those wavelengths.", "Sunlight (AM1.5G) offers 5.3 mA/cm² above the band gap of 2.58 eV, of which a film 500 nm thick on a mirror, with no reflection at its front, absorbs 4.1 by direct transitions. With only the radiative loss of a perfect absorber with that gap, a film's efficiency would be 8.5%.", "The order of its spins splits polarisations that the given structure makes alike, so the spread of the onsets is unsure, and the birefringence may owe something to that order.", "The remaining notes are on the crystal's structure and ground state.", "The crystal's relaxation moved far from the starting structure.", "In its magnetic order, a distortion shifts atoms by up to 0.01 Å, which is averaged out in the structure that is given."]}, "run_times": {"this_property": ["HSE06 single point with band energies, 2 runs (24 atoms, 12 k-points, bands at 9 k-points, spin-polarised): 2.7 to 2.8 min each on 32 vCPUs (Intel Xeon).", "PBEsol+U single point, 2 runs (24 atoms, 4 k-points, spin-polarised): 22 to 34 s each on 4 vCPUs (Intel Xeon).", "PBEsol+U search for the lowest filling of the orbitals (24 atoms, 4 k-points, spin-polarised, light settings): 10 min on 4 vCPUs (Intel Xeon).", "r²SCAN+U+rVV10 single point with independent-particle optics (24 atoms, 60 k-points, 30-point k-mesh for the optics, 311 bands, k·p interpolation between the k-points, spin-polarised): 3.6 min on 16 vCPUs (Intel Xeon).", "r²SCAN+U+rVV10 single point with independent-particle optics (24 atoms, 60 k-points, 1 k-point for the optics, 85 empty bands, spin-polarised): 7.4 min on 16 vCPUs (Intel Xeon).", "Together these used 6.7 vCPU-hours."]}}